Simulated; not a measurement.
{"formula": "Ba2Zr6BCl17", "space_group": "I4/m", "property": "orbital make-up of the electronic states", "method": {"name": "r²SCAN+rVV10, with Löwdin's projections of the states", "program": "our DFT code", "known_error": "In our tests on 61 crystals, our DFT code and VASP agreed within 0.05 eV on a centre and 1 point on a share nine times in ten, but another choice of orbitals often changes a share by 10 to 60% of itself, and typically moves a centre by 0.1 eV, or by 0.3 for an early metal's d and 0.7 for a metal's p."}, "notes": ["Our DFT code projects the states on free atoms' orbitals, made orthogonal by Löwdin's method, and our own script averages over energy, so counts and shares are approximate.", "A shell's centre is the mean energy of the middle 80% of its filled states, over all its element's atoms, and its marks are the means around their 10% and 90% points. Its count includes its share of the bonds, so a formally empty shell has one too.", "Energies are from the valence-band top, and states are counted down to −17 eV. A shell may have gaps between its marks, so its centre is a mean and needn't be a level. Weight in a distant band can pull a mark far out, and the centre too.", "The shares of the highest filled and the lowest empty state are means over any states that are degenerate with them. Those within 0.3 eV can differ, since a flatter band nearby can outweigh that state.", "The rest of the states lies in shells that aren't named, such as most elements' outer s, or in no orbital, as between the atoms. Most metals' empty p shells aren't projected on, so their neighbours' counts and shares take in part of that weight.", "The empty d shell of Ba is projected on for the shares, and not for the counts.", "The d shell of Ba is wide enough to take in part of the neighbours' states, so its weight in the filled states can be too high.", "These states are calculated without spin–orbit coupling, which would split Ba 5p.", "The remaining notes are on the crystal's structure and ground state.", "The gap of a halide in r²SCAN+rVV10 is typically 25 to 35% too narrow, by our tests."], "values": {"filled_shells": {"Ba 5p": {"electrons_per_atom": 6.0, "centre_eV": -13.71, "lower_mark_eV": -14.0, "upper_mark_eV": -13.5}, "Zr 4d": {"electrons_per_atom": 2.8, "centre_eV": null, "lower_mark_eV": null, "upper_mark_eV": -0.1}, "B 2p": {"electrons_per_atom": 2.5, "centre_eV": -1.98, "lower_mark_eV": -3.7, "upper_mark_eV": -1.8}, "Cl 3p": {"electrons_per_atom": 5.5, "centre_eV": -4.4, "lower_mark_eV": -5.7, "upper_mark_eV": -3.1}}, "shares_within_0.3_eV_of_the_valence_band_top_percent": {"Zr 4d": 87, "Cl 3p": 10, "Ba 5d": 1, "the rest": 3}, "shares_within_0.3_eV_of_the_conduction_band_bottom_percent": {"Zr 4d": 71, "Cl 3p": 20, "Ba 5d": 3, "the rest": 7}, "shares_of_the_highest_filled_state_percent": {"Zr 4d": 84, "Cl 3p": 13, "Ba 5d": 1, "the rest": 3}, "shares_of_the_lowest_empty_state_percent": {"Zr 4d": 71, "Cl 3p": 17, "Ba 5d": 6, "the rest": 6}}, "structure": {"cell": {"a": 11.404, "c": 9.893}, "sites": [["Ba", "4d", 0, 0.5, 0.25], ["Zr", "4e", 0, 0, 0.2342], ["Zr", "8h", 0.0741, 0.187, 0], ["B", "2a", 0, 0, 0], ["Cl", "2b", 0, 0, 0.5], ["Cl", "8h", 0.1249, 0.7106, 0], ["Cl", "8h", 0.1444, 0.4093, 0], ["Cl", "16i", 0.0827, 0.2088, 0.2557]], "relaxed_in": "r²SCAN+rVV10", "starting_structure": "a measured one from the Crystallography Open Database"}, "ground_state": {"method": "r²SCAN+rVV10", "program": "our DFT code", "energy_above_hull_meV_per_atom": 0, "magnetic_order": "none"}, "notes_on_the_results": {"notes": ["Part of Zr 4d lies far down, among the s bands, which pull its lower mark down to −9.2 eV, and can pull its centre too, which comes out at −3.10 eV, so neither is given as a value.", "The highest energy at which Ba 5p holds most of the states is −13.39 eV, and the next band begins 6.40 eV above that."]}, "run_times": {"this_property": ["Our DFT code, r²SCAN+rVV10 single point with density of states, 2 runs (26 atoms, 4×4×4 k-mesh, 8×8×8 k-mesh for the density of states): 70 to 74 s each on 16 vCPUs (AMD EPYC).", "Of these, the runs added for the analysis of the shells (methods run: r²SCAN+rVV10) used 19 vCPU-minutes.", "Of these, the runs added for the analysis of the band edges (methods run: r²SCAN+rVV10) used 20 vCPU-minutes.", "A calculation may also rest on runs that weren't added for it."]}}